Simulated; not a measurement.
{"formula": "Mg3TeSe2", "space_group": "Cc", "property": "infrared spectrum", "method": {"name": "r²SCAN+rVV10, from the harmonic vibrations at Γ and the Born charges, with the response to a field in r²SCAN", "program": "dft", "known_error": "In our tests of r²SCAN on 200 measured infrared and Raman lines of 41 crystals, half of the frequencies were within 1.6% and nine in ten within 7%, soft ones worst, but no intensity was compared with a measurement."}, "notes": ["By symmetry, the optical modes are 16A′ + 17A″, seen in both Raman and infrared spectra.", "Only a few kinds of bond are examined in naming a mode's motion, so it may also stretch others.", "The lines are at their harmonic, transverse frequencies. Stability away from Γ wasn't calculated. Intensities are areas, averaged over directions and for a mole of the formula as it's written. A relative one has the largest as 100. Brackets give the direction of the field that is absorbed. Only the main shares of the kinetic energy are given.", "The values leave out spin–orbit coupling.", "The remaining notes are on the crystal's structure and ground state.", "The gap in r²SCAN+rVV10 is typically 20 to 30% too narrow, by our tests.", "With spin–orbit coupling a gap in r²SCAN+rVV10 is usually too narrow, so it needn't be nearer the real one than the gap without."], "structure": {"cell": {"a": 7.461, "b": 12.939, "c": 7.452, "beta": 109.3}, "sites": [["Mg", "4a", 0, 0.0824, 0], ["Mg", "4a", 0.0262, 0.239, 0.5018], ["Mg", "4a", 0.031, 0.4057, 0.0222], ["Te", "4a", 0.3934, 0.086, 0.1308], ["Se", "4a", 0.3928, 0.2544, 0.6339], ["Se", "4a", 0.3947, 0.4175, 0.1332]], "relaxed_in": "r²SCAN+rVV10", "starting_structure": "a calculated one from the Alexandria database"}, "values": {"infrared_active_lines": 33, "strongest_line_cm-1": 270, "its_intensity_km_per_mol": 300, "total_intensity_km_per_mol": 1676, "highest_polar_longitudinal_frequency_cm-1": 329, "lines": [{"frequency_cm-1": 48, "symmetry": "A″ (∥ b)", "relative_intensity": 0, "raman_active": true, "kinetic_energy": "Te 50%, Se 31%, Mg 19%"}, {"frequency_cm-1": 50, "symmetry": "A′ (⊥ b)", "relative_intensity": 0, "raman_active": true, "kinetic_energy": "Te 43%, Se 38%, Mg 19%"}, {"frequency_cm-1": 62, "symmetry": "A″ (∥ b)", "relative_intensity": 0, "raman_active": true, "kinetic_energy": "Te 51%, Se 30%, Mg 19%"}, {"frequency_cm-1": 68, "symmetry": "A′ (⊥ b)", "relative_intensity": 0, "raman_active": true, "kinetic_energy": "Se 45%, Te 34%, Mg 21%"}, {"frequency_cm-1": 77, "symmetry": "A′ (⊥ b)", "relative_intensity": 0, "raman_active": true, "kinetic_energy": "Se 57%, Te 21%, Mg 21%"}, {"frequency_cm-1": 78, "symmetry": "A″ (∥ b)", "relative_intensity": 0, "raman_active": true, "kinetic_energy": "Se 58%, Mg 22%, Te 20%"}, {"frequency_cm-1": 95, "symmetry": "A″ (∥ b)", "relative_intensity": 0, "raman_active": true, "kinetic_energy": "Se 45%, Te 37%, Mg 18%"}, {"frequency_cm-1": 97, "symmetry": "A′ (⊥ b)", "relative_intensity": 0, "raman_active": true, "kinetic_energy": "Se 50%, Te 30%, Mg 20%"}, {"frequency_cm-1": 103, "symmetry": "A′ (⊥ b)", "relative_intensity": 0, "raman_active": true, "kinetic_energy": "Se 54%, Te 26%, Mg 20%"}, {"frequency_cm-1": 105, "symmetry": "A″ (∥ b)", "relative_intensity": 0, "raman_active": true, "kinetic_energy": "Se 56%, Te 24%, Mg 20%"}, {"frequency_cm-1": 143, "symmetry": "A″ (∥ b)", "relative_intensity": 0, "raman_active": true, "kinetic_energy": "Se 65%, Te 30%"}, {"frequency_cm-1": 144, "symmetry": "A′ (⊥ b)", "relative_intensity": 0, "raman_active": true, "kinetic_energy": "Se 71%, Te 25%"}, {"frequency_cm-1": 147, "symmetry": "A′ (⊥ b)", "relative_intensity": 0, "raman_active": true, "kinetic_energy": "Se 81%"}, {"frequency_cm-1": 150, "symmetry": "A″ (∥ b)", "relative_intensity": 0, "raman_active": true, "kinetic_energy": "Se 84%"}, {"frequency_cm-1": 160, "symmetry": "A″ (∥ b)", "relative_intensity": 0, "raman_active": true, "kinetic_energy": "Se 89%"}, {"frequency_cm-1": 242, "symmetry": "A′ (⊥ b)", "relative_intensity": 24, "raman_active": true, "kinetic_energy": "Mg 84%"}, {"frequency_cm-1": 245, "symmetry": "A″ (∥ b)", "relative_intensity": 15, "raman_active": true, "kinetic_energy": "Mg 82%"}, {"frequency_cm-1": 247, "symmetry": "A″ (∥ b)", "relative_intensity": 19, "raman_active": true, "kinetic_energy": "Mg 83%"}, {"frequency_cm-1": 251, "symmetry": "A′ (⊥ b)", "relative_intensity": 73, "raman_active": true, "kinetic_energy": "Mg 83%"}, {"frequency_cm-1": 254, "symmetry": "A′ (⊥ b)", "relative_intensity": 6, "raman_active": true, "kinetic_energy": "Mg 83%"}, {"frequency_cm-1": 258, "symmetry": "A″ (∥ b)", "relative_intensity": 35, "raman_active": true, "kinetic_energy": "Mg 86%"}, {"frequency_cm-1": 262, "symmetry": "A′ (⊥ b)", "relative_intensity": 71, "raman_active": true, "kinetic_energy": "Mg 77%, Se 22%", "motion": "stretches Mg–Se"}, {"frequency_cm-1": 265, "symmetry": "A″ (∥ b)", "relative_intensity": 15, "raman_active": true, "kinetic_energy": "Mg 79%, Se 20%", "motion": "stretches Mg–Se"}, {"frequency_cm-1": 266, "symmetry": "A′ (⊥ b)", "relative_intensity": 27, "raman_active": true, "kinetic_energy": "Mg 78%, Se 22%", "motion": "stretches Mg–Se"}, {"frequency_cm-1": 269, "symmetry": "A″ (∥ b)", "relative_intensity": 50, "raman_active": true, "kinetic_energy": "Mg 80%, Se 19%", "motion": "stretches Mg–Se"}, {"frequency_cm-1": 270, "symmetry": "A′ (⊥ b)", "relative_intensity": 100, "raman_active": true, "kinetic_energy": "Mg 78%, Se 21%", "motion": "stretches Mg–Se"}, {"frequency_cm-1": 271, "symmetry": "A″ (∥ b)", "relative_intensity": 3, "raman_active": true, "kinetic_energy": "Mg 84%, Se 15%", "motion": "stretches Mg–Se"}, {"frequency_cm-1": 276, "symmetry": "A′ (⊥ b)", "relative_intensity": 28, "raman_active": true, "kinetic_energy": "Mg 91%", "motion": "stretches Mg–Se"}, {"frequency_cm-1": 277, "symmetry": "A″ (∥ b)", "relative_intensity": 48, "raman_active": true, "kinetic_energy": "Mg 84%", "motion": "stretches Mg–Se"}, {"frequency_cm-1": 277, "symmetry": "A′ (⊥ b)", "relative_intensity": 37, "raman_active": true, "kinetic_energy": "Mg 80%, Se 20%", "motion": "stretches Mg–Se"}, {"frequency_cm-1": 295, "symmetry": "A″ (∥ b)", "relative_intensity": 1, "raman_active": true, "kinetic_energy": "Mg 95%", "motion": "stretches Mg–Se"}, {"frequency_cm-1": 297, "symmetry": "A′ (⊥ b)", "relative_intensity": 5, "raman_active": true, "kinetic_energy": "Mg 97%", "motion": "stretches Mg–Se"}, {"frequency_cm-1": 299, "symmetry": "A″ (∥ b)", "relative_intensity": 0, "raman_active": true, "kinetic_energy": "Mg 97%", "motion": "stretches Mg–Se"}]}, "ground_state": {"method": "r²SCAN+rVV10", "program": "dft", "energy_above_hull_meV_per_atom": 27, "magnetic_order": "none"}, "notes_on_the_results": {"notes": ["The Born charges, as means over directions and each element's atoms, are 1.91 for Mg, −1.76 for Te and −1.98 for Se."]}, "run_times": {"this_property": ["r²SCAN+rVV10 finite-difference Γ-point phonons with their ground state (12 atoms, 60 k-points): 4.0 min on 16 vCPUs (AMD EPYC).", "r²SCAN DFPT permittivity and Born charges with their ground state (12 atoms, 60 k-points, further k-points of its own for the field's response): 62 s on 16 vCPUs (AMD EPYC).", "Together these used 80 vCPU-minutes."]}}